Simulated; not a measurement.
{"formula": "La2NiRhO6", "space_group": "P2_1/c", "property": "orbital make-up of the electronic states", "method": {"name": "r²SCAN+U (U = 2.4 eV on Ni), with Löwdin's projections of the states", "program": "our DFT code", "known_error": "In our tests on eleven compounds of Cr to Ni, VASP's U, which acts on other orbitals than our DFT code's, gave the d states 1 to 9 points more of the valence edge, in one made the lowest empty state another band's, and moved the d states' centre up by up to 0.4 eV and the anion's p down by up to 0.6 in the five where those were compared, while another choice of orbitals often changes a share by 10 to 60% of itself."}, "notes": ["Our DFT code projects the states on free atoms' orbitals, made orthogonal by Löwdin's method, and our own script averages over energy, so counts and shares are approximate.", "A shell's centre is the mean energy of the middle 80% of its filled states, over all its element's atoms, and its marks are the means around their 10% and 90% points. Its count includes its share of the bonds, so a formally empty shell has one too.", "What a shell has below the lowest energy that is counted, as in the 2s bands of N, O and F, is left out, so its count can be short.", "Energies are from the valence-band top, and states are counted down to −12 eV. A shell may have gaps between its marks, so its centre is a mean and needn't be a level. Weight in a distant band can pull a mark far out, and the centre too.", "The U lowers the filled states of the shell that it acts on and raises the empty ones, so these figures depend on its size.", "The shares of the highest filled and the lowest empty state are means over any states that are degenerate with them. Those within 0.3 eV can differ, since a flatter band nearby can outweigh that state.", "The rest of the states lies in shells that aren't named, such as most elements' outer s, or in no orbital, as between the atoms. Most metals' empty p shells aren't projected on, so their neighbours' counts and shares take in part of that weight.", "The d shell of La is wide enough to take in part of the neighbours' states, so its weight in the filled states can be too high.", "The f shell of La is empty in the free atom, so its count is mixed in from other states, and its weight in the filled states depends much on the projection.", "The remaining notes are on the crystal's structure and ground state.", "r²SCAN+U can choose the wrong magnetic order, or give one to a crystal that really has none."], "caution": "The crystal's structure or ground state is in some doubt; see the notes after the results.", "structure": {"cell": {"a": 5.567, "b": 5.636, "c": 9.562, "beta": 125.03}, "sites": [["La", "4e", 0.2377, 0.0455, 0.7484], ["Ni", "2a", 0, 0, 0], ["Rh", "2d", 0.5, 0, 0.5], ["O", "4e", 0.1604, 0.2076, 0.4531], ["O", "4e", 0.2576, 0.7134, 0.4587], ["O", "4e", 0.3353, 0.0164, 0.2533]], "relaxed_in": "r²SCAN+U (U = 2.4 eV on Ni)", "starting_structure": "a calculated one from the Materials Project"}, "values": {"filled_shells": {"La 5d": {"electrons_per_atom": 1.1, "centre_eV": -3.57, "lower_mark_eV": -5.6, "upper_mark_eV": -1.2}, "La 4f": {"electrons_per_atom": 0.2, "centre_eV": -2.54, "lower_mark_eV": -4.8, "upper_mark_eV": -0.8}, "Ni 3d": {"electrons_per_atom": 8.2, "centre_eV": -3.36, "lower_mark_eV": -5.8, "upper_mark_eV": -1.4}, "Rh 4d": {"electrons_per_atom": 7.0, "centre_eV": -3.22, "lower_mark_eV": -6.0, "upper_mark_eV": -0.2}, "O 2p": {"electrons_per_atom": 4.9, "centre_eV": -3.13, "lower_mark_eV": -5.6, "upper_mark_eV": -1.1}}, "shares_within_0.3_eV_of_the_valence_band_top_percent": {"Rh 4d": 49, "O 2p": 41, "La 5d": 4, "Ni 3d": 3, "La 4f": 1, "the rest": 2}, "shares_within_0.3_eV_of_the_conduction_band_bottom_percent": {"Rh 4d": 54, "O 2p": 38, "La 5d": 2, "Ni 3d": 2, "La 4f": 1, "the rest": 2}, "shares_of_the_highest_filled_state_percent": {"Rh 4d": 48, "O 2p": 44, "La 5d": 3, "Ni 3d": 2, "La 4f": 1, "the rest": 2}, "shares_of_the_lowest_empty_state_percent": {"Rh 4d": 56, "O 2p": 35, "La 5d": 4, "Ni 3d": 2, "La 4f": 1, "the rest": 2}}, "ground_state": {"method": "r²SCAN+U", "program": "our DFT code", "energy_above_hull_meV_per_atom": 0, "magnetic_order": "antiferromagnetic"}, "notes_on_the_results": {"notes": ["The remaining notes are on the crystal's structure and ground state.", "In its magnetic order, a distortion shifts atoms by up to 0.02 Å, which is averaged out in the structure that is given.", "The electrons with a U may settle in several states, and this is the lowest that a search found in this cell.", "The crystal has moments on Rh, which has no U, and in our tests on such compounds so narrow a gap in r²SCAN+U was typically a seventh of HSE06's.", "The ground state leaves out spin–orbit coupling, which is strong on Rh, and can change or remove the moments, and with them the order and any gap."]}, "run_times": {"this_property": ["Our DFT code, r²SCAN+U single point with density of states (40 atoms, 80 k-points, 360-point k-mesh for the density of states, spin-polarised): 15 min on 16 vCPUs (AMD EPYC)."]}}